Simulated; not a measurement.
{"formula": "La2Au", "space_group": "Cmc2_1", "property": "relaxed structure and formation energy", "method": {"name": "r²SCAN", "program": "our DFT code", "known_error": "On alloys and other crystals with few anions or none in our tests, it missed measured formation enthalpies by 0.05 eV per atom and volumes by 1.5% on average. Its competing phases and elements may have used any of our builds. Put on one zero, their energies agreed within 0.13 meV per atom in nine of ten, but about one magnetic run in fifty ended in another state."}, "notes": ["The values with spin–orbit coupling rest on a further run, with no atom moved and the spins started along c. All the others leave it out. In our tests on six compounds, our DFT code and VASP differed by 0.01 eV per atom on average in the coupling's effect on the formation energy.", "The hull is built from a list of measured and predicted phases of these elements, in the same method. Most of those were relaxed by a learned potential and then loosely by DFT, which in a few left the potential's cell as it was.", "In our tests the cohesive energies of 22 transition metals missed by 0.4 eV per atom on average, and a compound carries its elements' errors in proportion.", "The states at the Fermi level are averaged over about 0.1 eV.", "A label such as La1 counts that element's sites, in the structure's order.", "The formation energy is relative to double hcp La and fcc Au."], "caution": "Some of these results are doubtful; see the notes after them.", "values": {"formation_energy_eV_per_atom": -0.603, "energy_above_hull_meV_per_atom": 28, "cohesive_energy_eV_per_atom": 4.36, "band_gap_eV": 0.0, "states_at_fermi_level_per_eV_per_atom": 0.92, "unenhanced_sommerfeld_coefficient_mJ_per_K2_per_mol_of_atoms": 2.18, "density_g_per_cm3": 8.16, "volume_Å3_per_atom": 32.21, "magnetic_order": "antiferromagnetic", "kind_of_order_is_decided_in_this_method": true, "net_moment_μB_per_formula_unit": 0.0, "formation_energy_with_spin_orbit_eV_per_atom": -0.625, "band_gap_with_spin_orbit_eV": 0.0, "states_at_fermi_level_with_spin_orbit_per_eV_per_atom": 0.91, "dimensions_of_bonding": 3, "is_polar": true, "nearest_neighbours_Å": {"La–Au": 3.09}, "neighbours": {"La1": "4 Au (2 at 3.09 and 2 at 3.19 Å) and 7 La at 3.65 to 3.91 Å", "La2": "3 Au (2 at 3.13 and 1 at 3.28 Å) and 7 La at 3.86 to 4.04 Å", "Au": "7 La at 3.09 to 3.28 Å"}, "lowest_mixture_of_other_formulas": [{"formula": "La7Au3", "space_group": "P6_3mc", "share_of_atoms": 0.833, "formation_energy_eV_per_atom": -0.563, "structure_is_from": "Alexandria"}, {"formula": "LaAu", "space_group": "Cmcm", "share_of_atoms": 0.167, "formation_energy_eV_per_atom": -0.9, "structure_is_from": "the Materials Project"}], "energy_above_that_mixture_meV_per_atom": 16}, "structure": {"cell": {"a": 4.041, "b": 13.273, "c": 7.208}, "sites": [["La", "4a", 0, 0.0211, 0], ["La", "4a", 0, 0.2921, 0.1949], ["Au", "4a", 0, 0.3829, 0.7718]], "relaxed_in": "r²SCAN", "before_relaxation": {"source": "a calculated one from the Alexandria database", "space_group": "Cmc2_1", "cell": {"a": 4.08, "b": 13.052, "c": 7.218}, "sites": [["La", "4a", 0, 0.0217, 0], ["La", "4a", 0, 0.294, 0.1978], ["Au", "4a", 0, 0.3833, 0.7744]]}}, "notes_on_the_results": {"notes": ["DFT reaches this structure both by itself and after a learned potential has taken the relaxation's first steps. No distortion of lower symmetry was looked for, except any that an order of spins or orbitals brings, so the crystal may be unstable against one.", "The crystal lies 28 meV per atom above another structure of this formula, one from the Materials Project in space group Pnma. That structure has a formation energy of −0.632 eV per atom and 30.6 Å³ per atom, and is listed with 12 atoms in its primitive cell. On its own mesh of k-points, that structure's gap is zero in r²SCAN. The Materials Project or the COD lists a sample in that space group.", "Only some starts reach its moments, and DFT often gives such a metal moments that the real one lacks, so this one's may not be real."]}, "run_times": {"relaxation_and_ground_state": ["The learned potential PET-MAD, first guess at the structure, which DFT may not use (6 atoms): 14 s on 4 vCPUs (Intel Xeon).", "Our DFT code, r²SCAN single point, 16 runs: from 10 s (6 atoms, 162 k-points, light settings) to 88 s (12 atoms, 96 k-points, spin-polarised, light settings) on 4 vCPUs, summing to 12 min.", "Our DFT code, r²SCAN single point, 3 runs (spin-polarised): from 36 s to 76 s (both of those: 12 atoms, 96 k-points, light settings) on 16 vCPUs, summing to 2.8 min.", "Our DFT code, r²SCAN relaxation, 2 runs (6 atoms): 15 s (80 k-points, 3 steps) and 31 s (192 k-points, 6 steps) on 4 vCPUs (AMD EPYC).", "Our DFT code, r²SCAN relaxation (6 atoms, 480 k-points, spin-polarised, 5 steps): 1.7 min on 16 vCPUs (AMD EPYC).", "Our DFT code, r²SCAN single point with band energies (6 atoms, 480 k-points, bands at 320 k-points, spin-polarised): 67 s on 16 vCPUs (AMD EPYC).", "Our DFT code, r²SCAN single point with density of states (6 atoms, 96 k-points, 768-point k-mesh for the density of states, spin-polarised): 21 s on 16 vCPUs (AMD EPYC).", "Our DFT code, r²SCAN+SOC single point with density of states (6 atoms, 96 k-points, 768-point k-mesh for the density of states): 46 s on 16 vCPUs (AMD EPYC).", "Together these used 2.7 vCPU-hours."]}}